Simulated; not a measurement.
{"formula": "K2LaBiO4", "space_group": "P2/m", "property": "Bader charges", "method": {"name": "r²SCAN, with Bader's analysis of the density", "program": "our DFT code", "known_error": "In our tests on over 100 crystals, our DFT code's and VASP's mean charges of an element differed by 0.01 e in the median, and by about 0.3 e at most, in perchlorates, where our DFT code's match a calculation with all the electrons."}, "notes": ["A Bader charge is not an oxidation state: in a salt it's usually smaller, and in an alloy it also counts how the atoms share the space.", "Our own script averages the atoms' charges, and gives any maximum of the density on a bond between two like atoms of a non-metal or metalloid to those atoms.", "The values leave out spin–orbit coupling.", "The remaining notes are on the crystal's structure and ground state.", "With spin–orbit coupling a gap in r²SCAN is usually too narrow, so it needn't be nearer the real one than the gap without."], "structure": {"cell": {"a": 6.297, "b": 3.659, "c": 6.573, "beta": 108.6}, "sites": [["K", "1a", 0, 0, 0], ["K", "1e", 0.5, 0.5, 0], ["La", "1f", 0, 0.5, 0.5], ["Bi", "1g", 0.5, 0, 0.5], ["O", "2m", 0.2335, 0, 0.6963], ["O", "2n", 0.2665, 0.5, 0.2989]], "relaxed_in": "r²SCAN", "starting_structure": "a calculated one from the Alexandria database"}, "values": {"mean_charges_e": {"K": 0.81, "La": 2.05, "Bi": 1.77, "O": -1.36}, "mean_basin_volumes_Å3": {"K": 19.4, "La": 19.0, "Bi": 19.4, "O": 16.6}}, "ground_state": {"method": "r²SCAN", "program": "our DFT code", "energy_above_hull_meV_per_atom": 57, "magnetic_order": "none"}, "notes_on_the_results": {"notes": ["The remaining notes are on the crystal's structure and ground state.", "Without spin–orbit coupling, a wide gap in r²SCAN of an oxide of Bi is typically within about 10% of the measured edge of absorption."]}, "run_times": {"this_property": ["Our DFT code, r²SCAN single point with Bader charges (8 atoms, 250 k-points): 26 s on 4 vCPUs (Intel Xeon)."]}}